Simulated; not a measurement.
{"series": "AlH(CH3)2* → Al(CH3)2* + H* on RhAl(110)", "what_changes": "the layer that covers the face", "about": "These values are gathered from the members' own records, and the series may have further members that aren't given here. A pair of members is compared in the methods that have both. The methods disagree on it if two put it in opposite orders, each by more than any stated margin, and it's otherwise too close to tell if one is within that margin. Signs are counted likewise. A percentage is null where the mean size is within the margin. Agreement between methods doesn't show that they're right.", "quantities": [{"quantity": "the top above the free molecule, in eV", "methods_and_checks": ["Plane-wave PAW DFT. rev-vdW-DF2 made the structures and vibrations, from starts that learned potentials proposed, and r²SCAN+rVV10, optB88-vdW and RPBE are single points on those structures. optB88-vdW is close kin to rev-vdW-DF2, so their agreement shows little. RPBE has no dispersion, so it binds large fragments too weakly, to the slab and to each other. A star marks what is adsorbed. Energies are electronic, with no zero-point energy unless they say so. PET-MAD ran with D3 dispersion. A covered cell keeps its whole layer, and no barrier to getting through that is counted. Against 15 barriers of small molecules on Ru, Rh, Ir and NiAl, derived from measurements (three are those of functionals that match molecular beams, one of them RPBE), the mean absolute error was 0.41 eV (46% of the mean size) in rev-vdW-DF2, 0.50 (55%) in r²SCAN+rVV10, 0.35 (39%) in optB88-vdW and 0.16 (18%) in RPBE. On average rev-vdW-DF2 put the 7 from the gas 0.56 eV (77%) too low, the 5 splittings on the surface 0.29 eV (31%) too low and the 3 recombinations 0.28 eV (22%) too high. In rev-vdW-DF2, 29 differences between them of over 0.2 eV (0.87 on average) were 58% off, and 86% had the right sign. So rev-vdW-DF2 missed our pass mark (0.2 eV and 25%, with differences under 50% off and 85% right in sign). RPBE met it. Trends between faces are barely tested. No measured case had a halogen, a precursor or a large ligand, or was on Mo or a silicide. That check is of clean faces. Among spectators only two values were checked, water's binding among O on Ru and CO's barrier to burning among O on Rh (with 0.44 of a layer, against the measured 0.5), and the mean absolute error was 0.18 eV (20% of the mean size) in rev-vdW-DF2, 0.33 (37%) in r²SCAN+rVV10, 0.18 (21%) in optB88-vdW and 0.27 (30%) in RPBE. These are too few for a pass."], "members": [{"member": "none", "note": "The Al–H distance is already 2.03 Å in the minimum before this saddle, which is past what counts as a bond. ", "rev-vdW-DF2": -2.38, "r²SCAN+rVV10": -2.67, "optB88-vdW": -2.3, "RPBE": -1.65}, {"member": "CH2CHCH2*, 3 in the cell, or 3.0 a nm²", "note": "Its own record lists doubts.", "rev-vdW-DF2": -2.23, "r²SCAN+rVV10": -2.6, "optB88-vdW": -2.17, "RPBE": -1.1}, {"member": "PF3*, 3 in the cell, or 3.0 a nm²", "note": "The Al–H distance is already 2.09 Å in the minimum before this saddle, which is past what counts as a bond. Its own record lists doubts.", "rev-vdW-DF2": -2.28, "r²SCAN+rVV10": -2.65, "optB88-vdW": -2.24, "RPBE": -1.18}, {"member": "Cl*, 6 in the cell, or 5.9 a nm²", "note": "The Al–H distance is already 2.14 Å in the minimum before this saddle, as such a bond is stretched in the reactant too. Its own record lists doubts. ", "rev-vdW-DF2": -2.16, "r²SCAN+rVV10": -2.49, "optB88-vdW": -2.04, "RPBE": -0.91}, {"member": "CH3*, 8 in the cell, or 7.9 a nm²", "note": "Its own record lists doubts. ", "rev-vdW-DF2": -0.22, "r²SCAN+rVV10": -0.58, "optB88-vdW": -0.33, "RPBE": 1.26}, {"member": "F*, 12 in the cell, or 11.9 a nm²", "note": "Its own record lists doubts. ", "r²SCAN+rVV10": -3.52, "optB88-vdW": -2.88, "RPBE": -1.78}, {"member": "Al*, 16 in the cell, or 15.8 a nm²", "note": "Its own record lists doubts.", "rev-vdW-DF2": -1.18, "r²SCAN+rVV10": -1.18, "optB88-vdW": -1.23, "RPBE": -0.53}, {"member": "Rh*, 16 in the cell, or 15.8 a nm²", "note": "The Al–H distance is already 2.08 Å in the minimum before this saddle, as such a bond is stretched in the reactant too. Its own record lists doubts.", "rev-vdW-DF2": -3.17, "r²SCAN+rVV10": -3.54, "optB88-vdW": -3.09, "RPBE": -2.18}]}]}